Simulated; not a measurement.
{"formula": "DyCoC2", "space_group": "Amm2", "property": "orbital make-up of the electronic states", "method": {"name": "r²SCAN, with Löwdin's projections of the states", "program": "our DFT code", "known_error": "In our tests on 61 crystals, our DFT code and VASP agreed within 0.05 eV on a centre and 1 point on a share nine times in ten, but another choice of orbitals often changes a share by 10 to 60% of itself, and typically moves a centre by 0.1 eV, or by 0.3 for an early metal's d and 0.7 for a metal's p."}, "notes": ["Our DFT code projects the states on free atoms' orbitals, made orthogonal by Löwdin's method, and our own script averages over energy, so counts and shares are approximate.", "A shell's centre is the mean energy of the middle 80% of its filled states, over all its element's atoms, and its marks are the means around their 10% and 90% points. Its count includes its share of the bonds, so a formally empty shell has one too.", "Energies are from the Fermi level, and states are counted down to −12 eV, or −17 for Dy 5d and C 2p. A shell may have gaps between its marks, so its centre is a mean and needn't be a level. Weight in a distant band can pull a mark far out, and the centre too.", "Densities of states are of both spins, and are converged to about 5%, except beside narrow peaks and in dips. Those at the Fermi level are averaged over about 0.1 eV, so beside a steep edge they take in its tail.", "The rest of the states lies in shells that aren't named, such as most elements' outer s, or in no orbital, as between the atoms. Most metals' empty p shells aren't projected on, so their neighbours' counts and shares take in part of that weight.", "The d shell of Dy is wide enough to take in part of the neighbours' states, so its weight in the filled states and at the Fermi level can be too high.", "The remaining notes are on the crystal's structure and ground state.", "The crystal lies 5 meV per atom above another structure of this formula, one built by analogy with a form of SmCoC₂, in space group Cc.", "Dy is calculated as trivalent, with its 4f electrons held in the core, so their moment and levels are left out. Its PAW file is pslibrary's, regenerated with an added f projector that was set by agreement with VASP.", "r²SCAN puts the magnetic metals Cr, Fe and Co too low in energy beside many of their compounds, so one that has been made can seem unstable, most of all where that element is among its competing phases."], "values": {"filled_shells": {"Dy 5d": {"electrons_per_atom": 2.0, "centre_eV": -3.92, "lower_mark_eV": -10.6, "upper_mark_eV": -0.9}, "Co 3d": {"electrons_per_atom": 7.8, "centre_eV": -1.85, "lower_mark_eV": -4.7, "upper_mark_eV": -0.5}, "C 2p": {"electrons_per_atom": 3.3, "centre_eV": -5.17, "lower_mark_eV": -10.0, "upper_mark_eV": -1.8}}, "states_at_the_fermi_level_per_eV_per_atom": 0.34, "mean_states_per_eV_per_atom_in_ranges_from_the_fermi_level": {"−1.5 to 0 eV": 0.7, "−0.3 to 0 eV": 0.37, "0 to 0.3 eV": 0.33, "0 to 1.5 eV": 0.29}, "shares_at_the_fermi_level_percent": {"Co 3d": 57, "C 2p": 19, "Dy 5d": 18, "the rest": 6}, "states_at_the_fermi_level_per_eV_per_atom_of_its_element": {"Dy 5d": 0.24, "Co 3d": 0.78, "C 2p": 0.13}}, "structure": {"cell": {"a": 3.561, "b": 4.467, "c": 5.956}, "sites": [["Dy", "2a", 0, 0, 0], ["Co", "2b", 0.5, 0, 0.3848], ["C", "4e", 0.5, 0.154, 0.693]], "relaxed_in": "r²SCAN", "starting_structure": "a calculated one from the Materials Project"}, "ground_state": {"method": "r²SCAN", "program": "our DFT code", "energy_above_hull_meV_per_atom": 5, "magnetic_order_without_4f_moments": "none"}, "notes_on_the_results": {"notes": ["Within 1.5 eV of the Fermi level the density of states, per eV and atom and averaged over about 0.1 eV, is highest (1.17) at −1.15 eV. It stays above half of that from −1.88 to −0.88 eV. Within 1.5 eV of the Fermi level it is lowest (0.22) at the upper end of that range."]}, "run_times": {"this_property": ["Our DFT code, r²SCAN single point with density of states (4 atoms, 10×10×10 k-mesh, 18×18×18 k-mesh for the density of states): 49 s on 4 vCPUs (AMD EPYC)."]}}